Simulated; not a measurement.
{"property": "adsorption energy beyond DFT", "adsorbate": "MeNH2", "adsorbate_name": "methylamine", "adsorbate_formula": "CH5N", "surface": "bare W(110)", "series": ["Adsorption of ammonia and the methylamines on bare W(110), changing the number of methyl groups", "Adsorption of ammonia and the primary amines, RNH2, on bare W(110), changing the group R", "Adsorption of MeNH2 on the close-packed faces of bare metals, changing the metal", "Adsorption of MeNH2 on the metals, nitrides and oxides that meet in selective deposition, changing the surface"], "definition": "The energy of the slab with one adsorbate, less those of the relaxed clean slab and the free adsorbate, so that a negative one means binding. It has no zero-point, thermal or spin–orbit term.", "slab": "The slab was cut from the bulk crystal, with 4 atomic layers. The lowest 2 are held at the bulk's places. Its cell has 64 W, and one adsorbate on one side, which is 0.88 per nm².", "structures": "A value beyond DFT is from single points on r²SCAN+rVV10's lattice and structures, and not at its own minimum. The structure with the adsorbate is the lowest found in which it stays whole, from poses that learned potentials proposed. Its N is bonded to 1 W of the surface.", "methods": {"RPA": "Exact exchange and the RPA's correlation on PBEsol's orbitals, with PAW, cutoffs of 570 eV for the orbitals and 200 eV for the response, and the DFT code's own corrections for that cutoff and for the mesh. It takes the whole slab, without spin, in a cell 24 Å high, with a shifted 2×2 mesh, and the free adsorbate in a box. The slab has Fermi–Dirac smearing of 0.1 eV.", "the functionals": "Plane-wave PAW DFT, with a dipole correction and Gaussian smearing of 0.2 eV, extrapolated to none. r²SCAN+rVV10 relaxed the slabs at a cutoff of 570 eV with a Γ-centred 3×3 mesh. rev-vdW-DF2, vdW-DF2 and RPBE each relaxed the lowest structure and its references again, with no search of its own (so a looser form may be lower in it) and with the slab scaled to its own lattice, at 510 eV (570 for vdW-DF2). The free adsorbate is in a box, at Γ with 0.01 eV of smearing. The DFT code's cutoffs are the middle of a smooth edge, and its single points have its search for lower electronic states. The slab's runs have no spin."}, "known_errors": {"beyond DFT": "This sort of face and adsorbate is unchecked against measurements. Against 16 measured energies of NH₃ and small organic molecules on Cu, Ag, Au and Pt, RPA erred by 0.12 eV (18%) on average, and missed our marks for changes between like cases; r²SCAN+rVV10 erred by 0.22 eV (31%) in the same cases. In tests of convergence alone, a finer mesh or a higher response cutoff moved the RPA by 0.01 eV (1%) on average.", "the functionals": "Against 16 measured energies of NH₃ and small organic molecules on Cu, Ag, Au and Pt, r²SCAN+rVV10 failed our check. It missed them by 0.22 eV on average (31% of their mean), always binding too strongly, and changes between like cases by 0.22 eV (42%). The other methods' errors in the energies were 11% in rev-vdW-DF2, 34% in vdW-DF2 and 55% in RPBE (4 cases). Against the RPA on its own structures, on Cu, Ru, Mo and TiN, r²SCAN+rVV10 bound molecules more strongly by 0.42 eV on average (44%, in 38 cases), and atoms and radicals by 0.45 eV (12%, in 17). rev-vdW-DF2 did so by 21% and 13%. In 70 random cases, two searches that were at least as thorough as this one differed by over 0.05 eV in five (by up to 1.2 eV, or about 50%), and in a sixth only one of them found a minimum with the molecule whole. So a lower structure is missed in a few per cent or more. In 25 cases, 1.3 to 2 times the area moved the energy by 0.02 eV on average (1%), and 0.19 at most. On ten metallic faces two more held layers moved CO's and O's energies by 0.06 eV on average (2%), and by 0.13 at most."}, "adsorption_energy_eV": {"RPA": -1.34, "r²SCAN+rVV10": -1.54, "rev-vdW-DF2": -1.39, "vdW-DF2": -1.07, "RPBE": -0.79}, "agreement": "All the methods agree on the sign.", "structure": {"about": "In Å, from the slab's nearest atom, with z along the outward normal.", "cell_ang": [[10.951, 0.0, 0.0], [-3.65, 10.325, 0.0], [0.0, 0.0, 24.0]], "adsorbate": ["C 1.11 0.43 3.08", "N -0.03 -0.04 2.27", "H 0.92 0.29 4.15", "H 2.00 -0.14 2.80", "H 1.29 1.48 2.87", "H -0.87 0.49 2.52", "H -0.24 -1.01 2.50"], "nearest_atoms_of_the_slab": ["W 0.00 0.00 0.00", "W 2.75 0.00 -0.15", "W 1.83 2.59 -0.15", "W 0.90 -2.60 -0.16", "W -2.75 -0.01 -0.16", "W -0.91 2.59 -0.16", "W -1.84 -2.60 -0.15", "W 3.64 -2.58 -0.13", "W -3.65 2.57 -0.13", "W 5.47 0.00 -0.14"]}, "run_times": ["the RPA on PBEsol's orbitals, in the DFT code (71 atoms): 298 s on one H100.", "the RPA on PBEsol's orbitals, in the DFT code (64 atoms): 236 s on one H200.", "the RPA on PBEsol's orbitals, for the free adsorbate, in the DFT code (7 atoms): 20 s on one H200."]}